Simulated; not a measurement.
{"material": "amorphous La₅₈Zr₄₂ oxide", "family": "amorphous high-κ oxides", "design": {"base": "Zr", "second": "La", "second_percent": 58, "third": null, "third_percent": 0, "fourth": null, "fourth_percent": 0, "nitrogen": 0}, "nominal_atomic_percent": {"La": 21.4, "O": 63.1, "Zr": 15.5}, "method": "The learned potential PET-MAD-S 1.6 cooled 6 melts of about 102 atoms (starting temperature 4000 to 4500 K) at 87 to 99 K/ps, with its pressure corrected to DFT's, to 45% of their starting temperature, and then to 300 K in a few ps. r²SCAN+rVV10 then relaxed each glass's atoms and volume at 0 K. Springs kept the hot anions from pairing. So fast a quench leaves more disorder than a real glass has, and the composition may really crystallise or unmix. VASP then calculated the cells in r²SCAN+rVV10 at one k-point, without spin. A cell counts as relaxed if no force is over 0.15 eV/Å. A learned potential proposes how the ions follow a strain or a field, and directions in which it slides are pinned. That can leave one cell's modulus a fifth too high. The moduli are Voigt's averages, an upper bound. Neighbours are counted within 1.32 times the cation's usual distance to its three nearest anions, and their means are over the cations. The mean bond length averages each kind of bond's median. The formation energy is from the elements' crystals and molecules, whose runs had their own cutoff and k-meshes, with no correction. The electrons' responses are plain r²SCAN's. The spectrum is of independent electrons on a finer mesh, with the empty bands raised by HSE06's shift. Tauc's line is fitted where α is 30,000 to 200,000 per cm, and no gap is given where it ends well below the cells' lowest transitions. The index is at 633 nm, from ε∞ in a finite field, with that spectrum's dispersion.", "check_against_measurements": {"summary": "Against measurements on dense films and bulk glasses of oxides and oxynitrides, this method's mean error, and its root-mean-square error in a change, were: density 1% low and 5% (45 cases); Young's modulus 18% low and 21% (29 cases); index 1% high and 3% (34 cases); dielectric constant κ 3% low and 37% (76 cases); Tauc gap 13% low and 23% (31 cases, and 1 with no value). Over amorphous materials of all sorts, they were 1% high and 2% for 50 bond lengths, and 1% high and 13% for 53 coordination numbers. No formation energy or thermal conductivity was compared.", "properties": {"density": {"bar": "met", "least_change_taken_as_resolved": "12%"}, "Young's modulus": {"bar": "missed, with an error in a change of 21% (23% among films), against a bar of 11% and 64% for predicting no change", "least_change_taken_as_resolved": "26%"}, "refractive index": {"bar": "missed, with an error in a change of 4.1% among films, against a bar of 3.5% and 19% for predicting no change", "least_change_taken_as_resolved": "7%"}, "dielectric constant κ": {"bar": "missed, with an error in a change of 37% (45% among films), against a bar of 15% and 90% for predicting no change", "least_change_taken_as_resolved": "57%"}, "Tauc gap": {"bar": "missed, with an error in a change of 23%, against a bar of 9% and 39% for predicting no change", "least_change_taken_as_resolved": "26%"}, "mean bond length": {"bar": "missed, with an error in a change of 2.7% among films, against a bar of 2% and 22% for predicting no change", "least_change_taken_as_resolved": "4%"}, "mean coordination number": {"bar": "missed, with an error in a change of 13% (15% among films), against a bar of 10% and 69% for predicting no change", "least_change_taken_as_resolved": "17%"}}}, "known_limit": "In the comparison with measurements, five of nine films with much La or Zr had a calculated κ of 1.6 to 1.8 times the measured one, though two of LaLuO₃ had a third too little. So a rise in κ that comes from adding either may not be real.", "density_g_per_cm3": {"mean": 5.915, "standard_error": 0.06, "cells": 6}, "youngs_modulus_gpa": {"mean": 97.858, "standard_error": 2.872, "cells": 6}, "refractive_index": {"mean": 2.096, "standard_error": 0.014, "cells": 4}, "static_dielectric_constant": {"mean": 24.653, "standard_error": 0.776, "cells": 4}, "tauc_gap_ev": {"mean": 5.215, "standard_error": 0.069, "cells": 4}, "mean_coordination": {"mean": 6.502, "standard_error": 0.067, "cells": 6}, "mean_bond_length_angstrom": {"mean": 2.332, "standard_error": 0.005, "cells": 6}, "formation_energy_ev_per_atom": {"mean": -3.717, "standard_error": 0.008, "cells": 6}, "reuss_lower_bound_on_youngs_modulus_gpa": 89.349, "neighbours": {"La": {"O": {"number": 6.841, "median_distance_angstrom": 2.472}}, "O": {"La": {"number": 2.327, "median_distance_angstrom": 2.472}, "Zr": {"number": 1.477, "median_distance_angstrom": 2.112}}, "Zr": {"O": {"number": 6.032, "median_distance_angstrom": 2.112}}}, "spectrum": {"note": "Near and below the gap it includes the defect states that so fast a quench leaves.", "photon_energy_ev": [4.2, 4.7, 5.2, 5.7, 6.2, 6.7, 7.2, 7.7, 8.2], "epsilon_2": [0.0, 0.002, 0.044, 0.465, 1.787, 3.6, 5.034, 5.343, 5.071]}, "notes_on_the_results": {"remarks": ["HSE06's highest filled and lowest empty levels at Γ, which may be a defect's, lie 4.73, 5.04, 5.05, 5.06 eV apart in the cells. It puts the six levels on each side of the gap 1.11 eV further apart, on average, than r²SCAN does.", "Tauc's line is fitted to the cells' mean r²SCAN spectrum of independent electrons, raised by that much, where α is 30,000 to 200,000 cm⁻¹. α first reaches 10,000 cm⁻¹ at 5.35 eV and 100,000 cm⁻¹ at 5.95 eV.", "The cells' own indices are 2.107, 2.114, 2.055, 2.107, and those cells' mean density is 5.879 g/cm³."]}, "run_times": ["melt and quench on the learned potential PET-MAD-S 1.6 (with VASP's single points, to correct its pressure), 6 runs (100 to 103 atoms): 4,862 to 8,446 s each on 4 vCPUs (AMD EPYC, Intel Xeon).", "r²SCAN+rVV10 relaxation in VASP, 6 runs (100 to 103 atoms): 473 to 1,780 s each on 16 vCPUs (AMD EPYC, Intel Xeon).", "r²SCAN response to a field in VASP, 4 runs (103 atoms): 2,128 to 4,962 s each on 16 vCPUs (AMD EPYC, Intel Xeon).", "r²SCAN+rVV10 force constants in VASP, 4 runs (103 atoms): 1,076 to 1,583 s each on 16 vCPUs (AMD EPYC).", "r²SCAN+rVV10 elastic constants in VASP, 6 runs (100 to 103 atoms): 1,211 to 4,538 s each on 16 vCPUs (AMD EPYC, Intel Xeon).", "HSE06 levels in VASP, 4 runs (103 atoms): 620 to 663 s each on 16 vCPUs (AMD EPYC).", "r²SCAN optical spectrum in VASP, 4 runs (103 atoms): 944 to 2,332 s each on 16 vCPUs (AMD EPYC, Intel Xeon)."]}